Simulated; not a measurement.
{"formula": "KPrPdO3", "space_group": "C2/m", "property": "electronic permittivity and Born charges", "method": {"name": "HSE06 perturbation theory, with the ions held, on the structure from r²SCAN", "program": "our DFT code", "known_error": "In our tests of HSE06 on 19 crystals without moments, the electronic permittivity was typically 2% from the measured one, and at worst 35% too low, but no tested crystal had 4f in the core."}, "notes": ["The indices and the reflectance, at normal incidence, hold well below the gap and above the vibrations, and the polarisability is by Clausius and Mossotti's relation. A single permittivity is a mean over directions, and the single index and the reflectance follow from the mean electronic permittivity. The principal indices are listed lowest first, and the birefringence is their spread.", "Tensors have x along a and y in the plane of a and b, and a Born tensor is that of the atom at its site's listed position, with a row for each direction of the field. An element's sites are numbered in the structure's order.", "The structure's stability wasn't tested in HSE06.", "The remaining notes are on the crystal's structure and ground state.", "Pr is calculated as trivalent, with its 4f electrons held in the core, so their moment and levels are left out. Its PAW file is pslibrary's, regenerated with an added f projector that was set by agreement with VASP.", "Pr's filled 4f level can really lie above the anions' bands, and narrow the gap greatly."], "caution": "Some of these results are doubtful; see the notes after them.", "structure": {"cell": {"a": 13.348, "b": 3.966, "c": 7.435, "beta": 105.3}, "sites": [["K", "4i", 0.1425, 0, 0.0652], ["Pr", "4i", 0.1495, 0, 0.5806], ["Pd", "4i", 0.4939, 0, 0.7279], ["O", "4i", 0.0064, 0, 0.3028], ["O", "4i", 0.3332, 0, 0.6359], ["O", "4i", 0.3484, 0, 0.2157]], "relaxed_in": "r²SCAN", "starting_structure": "a measured one from the Crystallography Open Database"}, "values": {"electronic_permittivity": 4.38, "refractive_index": 2.09, "principal_refractive_indices": [1.886, 2.16, 2.216], "birefringence": 0.329, "reflectance_below_the_gap": 0.125, "electronic_polarisability_Å3_per_formula_unit": 12.0, "electronic_permittivity_tensor": [[4.64, 0, 0.14], [0, 4.91, 0], [0.14, 0, 3.58]], "born_charges_e": [{"site": "K", "mean": 1.28, "tensor": [[1.2, 0, 0.07], [0, 1.1, 0], [0.01, 0, 1.56]]}, {"site": "Pr", "mean": 3.87, "tensor": [[4.61, 0, -0.23], [0, 4.08, 0], [0.06, 0, 2.92]]}, {"site": "Pd", "mean": 1.51, "tensor": [[2.1, 0, 0.67], [0, 2.7, 0], [0.58, 0, -0.26]]}, {"site": "O1", "mean": -2.21, "tensor": [[-1.54, 0, -0.09], [0, -3.96, 0], [-0.09, 0, -1.12]]}, {"site": "O2", "mean": -2.35, "tensor": [[-3.77, 0, -0.33], [0, -1.84, 0], [-0.35, 0, -1.42]]}, {"site": "O3", "mean": -2.11, "tensor": [[-2.6, 0, -0.08], [0, -2.07, 0], [-0.21, 0, -1.67]]}]}, "ground_state": {"method": "r²SCAN", "program": "our DFT code", "energy_above_hull_meV_per_atom": 0, "magnetic_order_without_4f_moments": "none"}, "notes_on_the_results": {"notes": ["Where the gap without exact exchange is narrow or closed, as it is here, HSE06's electronic permittivity can be far off.", "The remaining notes are on the crystal's structure and ground state.", "In our tests on compounds of Rh, Ir, Pd, Pt or Au with oxygen or a halogen, so narrow a gap in r²SCAN was typically 45 to 65% narrower than HSE06's, which may itself be too wide."]}, "run_times": {"this_property": ["Our DFT code, HSE06 single point (12 atoms, 60 k-points): 84 s on 16 vCPUs (AMD EPYC).", "Our DFT code, HSE06 DFPT permittivity and Born charges with their ground state (12 atoms, 60 k-points): 4.7 min on 32 vCPUs (AMD EPYC).", "Together these used 2.9 vCPU-hours."]}}